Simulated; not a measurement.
{"formula": "LuYSi2O7", "space_group": "C2", "property": "band gap under pressure", "method": {"name": "r²SCAN, from cells of slightly less and more volume with the shape and atoms relaxed, at 0 K", "program": "dft", "known_error": "In our tests of r²SCAN on nine mostly stiff crystals without moments, the gap's dE/d ln V was on average 1.0 eV from the measured one and its dE/dP 7 meV per GPa, though a soft crystal's error per GPa can be many times that."}, "notes": ["The remaining notes are on the crystal's structure and ground state.", "The gap in r²SCAN is typically 20 to 30% too narrow, by our tests."], "caution": "Some of these results are doubtful; see the notes after them.", "structure": {"cell": {"a": 6.824, "b": 8.901, "c": 4.727, "beta": 101.89}, "sites": [["Lu", "2a", 0, 0, 0], ["Y", "2a", 0, 0.6134, 0], ["Si", "4c", 0.2187, 0.3104, 0.4125], ["O", "2b", 0, 0.3237, 0.5], ["O", "4c", 0.1183, 0.8086, 0.2849], ["O", "4c", 0.2288, 0.1581, 0.2237], ["O", "4c", 0.2428, 0.4585, 0.219]], "relaxed_in": "r²SCAN", "starting_structure": "a guess, made by putting other elements into another crystal's structure, and relaxing or resizing it with learned potentials"}, "values": {"gap_slope_with_pressure_meV_per_GPa": null, "gap_slope_with_log_volume_eV": null, "least_direct_gap_slope_with_log_volume_eV": null, "hydrostatic_bulk_modulus_GPa": 149}, "ground_state": {"method": "r²SCAN", "program": "dft", "energy_above_hull_meV_per_atom": 0, "band_gap_eV": 5.38, "magnetic_order": "none"}, "notes_on_the_results": {"notes": ["With 2% less and more volume (steps of 0.02 in ln V), and the shape and atoms relaxed, the pressure changes by +3.06 and −2.92 GPa, which is a bulk modulus of 149 GPa. Each 1% of volume changes a by 0.20%, b by 0.48% and c by 0.37%, and the angles too.", "The r²SCAN gap changes by +52 meV when squeezed and by −64 meV when stretched. Those make no single slope. The squeezed side alone gives a dE/d ln V of −2.59 eV and the stretched side −3.19, and neither counts as a result.", "The least direct gap changes by +52 meV when squeezed and by −64 meV when stretched. Those make no single slope. The squeezed side alone gives a dE/d ln V of −2.59 eV and the stretched side −3.19, and neither counts as a result."]}, "run_times": {"this_property": ["r²SCAN relaxation in a fixed cell, 9 runs (11 atoms, 288 k-points): from 18 s (3 steps) to 42 s (5 steps) on 16 vCPUs (Intel Xeon), summing to 4.3 min.", "r²SCAN single point with band energies, 3 runs (11 atoms, 75 k-points): from 17 s (bands at 67 k-points) to 20 s (bands at 74 k-points) on 4 vCPUs (Intel Xeon), summing to 55 s.", "Together these used 72 vCPU-minutes."]}}